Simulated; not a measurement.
{"formula": "Li8Pb3", "space_group": "R-3m", "property": "vacancy", "of": {"defect": "Li vacancy", "site": ["Li", "6c", 0, 0, 0.273], "charge": 0}, "method": {"name": "r²SCAN supercell, relaxed in a fixed cell", "program": "dft", "known_error": "In 25 pure metals the vacancy's energy was 0.3 eV from the measured one on average and up to 1.1 eV off; no alloy or metallic compound was checked, and of magnetic compounds only two oxides, whose O vacancies were 0.3 and 0.9 eV too high."}, "notes": ["It is in a supercell of 66 atoms that repeats every 9.5 Å.", "Its cell was run without spin, so no moment was looked for.", "In the compound the chemical potential of Li is at most its element's, and wherever it is lower, the vacancy costs less by as much.", "An element's sites are numbered in the order in which the structure lists them.", "The values leave out spin–orbit coupling."], "structure": {"cell": {"a": 4.742, "c": 32.027}, "sites": [["Li", "6c", 0, 0, 0.0883], ["Li", "6c", 0, 0, 0.1787], ["Li", "6c", 0, 0, 0.273], ["Li", "6c", 0, 0, 0.362], ["Pb", "3a", 0, 0, 0], ["Pb", "6c", 0, 0, 0.4528]], "relaxed_in": "r²SCAN", "starting_structure": "a measured one from the Crystallography Open Database"}, "values": {"formation_energy_with_its_atom_put_in_its_element_eV": 0.84, "the_same_with_no_atom_moved_eV": 1.06, "element_as": "bcc Li (space group Im-3m)", "change_of_net_moment_muB": null}, "ground_state": {"method": "r²SCAN", "program": "dft", "energy_above_hull_meV_per_atom": 0, "magnetic_order": "none"}, "notes_on_the_results": {"notes": ["Of the sites that DFT relaxed, the cheapest is Li3.", "Relaxing moves the nearest atoms: 8 Li by 0.11 to 0.33 Å inwards; 6 Pb by 0.10 Å outwards on average.", "A learned potential (PET-OMat) gave DFT its first guesses, and found no other low minimum by pushing the atoms around this vacancy. From the undistorted crystal, DFT reached the same energy. Also relaxed: Li2, 0.15 eV higher (its largest move is Li's 0.31 Å). That comparison is only on the relaxation's coarser k-points. Li1 and Li4 don't count, since on relaxing a neighbour moves into the vacancy."]}, "run_times": {"this_property": ["The learned potential PET-OMat, relaxations of a supercell with a vacancy (65 atoms, 4 defect positions): 1.9 min on 16 vCPUs (AMD EPYC).", "r²SCAN relaxation in a fixed cell, 9 runs (18 k-points): from 34 s (66 atoms, 4 steps) to 72 s (65 atoms, 8 steps) on 16 vCPUs (AMD EPYC), summing to 7.5 min.", "r²SCAN single point, 6 runs: from 10 s (11 atoms, 720 k-points) to 2.1 min (65 atoms, 120 k-points) on 16 vCPUs (AMD EPYC), summing to 3.9 min.", "r²SCAN single point (11 atoms, 108 k-points): 6 s on 4 vCPUs (AMD EPYC).", "Together these used 3.5 vCPU-hours.", "Its runs, timed or not, include those on the perfect crystal, but not any shared ones behind its element's energy."]}}